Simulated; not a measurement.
{"formula": "Ca2MnIrO6", "space_group": "C2/m", "property": "relaxed structure and formation energy", "method": {"name": "r²SCAN+U (U = 1.7 eV on Mn)", "program": "Our DFT code, and our DFT code for spin–orbit coupling, in r²SCAN's locally collinear form", "known_error": "On oxides and halides with a U in our tests, it missed measured formation enthalpies by 0.03 eV per atom and volumes by 1% on average. Its competing phases and elements may have used any of our builds. Put on one zero, their energies agreed within 0.13 meV per atom in nine of ten, but about one magnetic run in fifty ended in another state."}, "notes": ["A learned potential took the relaxation's first steps, and DFT finished it. No distortion of lower symmetry was looked for, except any that an order of spins or orbitals brings, so the crystal may be unstable against one.", "The hull is built from a list of measured and predicted phases of these elements, in the same method. Most of those were relaxed by a learned potential and then loosely by DFT, which in a few left the potential's cell as it was.", "The energies of the metals with a U, and of O₂, F₂ and Cl₂, each have a shift that is fitted to measured formation enthalpies.", "A label such as O1 counts that element's sites, in the structure's order.", "The formation energy is relative to fcc Ca, Mn's fitted energy, fcc Ir and O₂'s fitted energy.", "The magnetic orders were compared without spin–orbit coupling, which is strong on Ir, and can change which is lowest.", "r²SCAN+U can choose the wrong magnetic order, or give one to a crystal that really has none."], "caution": "Some of these results are doubtful; see the notes after them.", "values": {"formation_energy_eV_per_atom": -2.219, "energy_above_hull_meV_per_atom": 56, "band_gap_eV": 0.0, "states_at_fermi_level_per_eV_per_atom": 0.13, "unenhanced_sommerfeld_coefficient_mJ_per_K2_per_mol_of_atoms": 0.31, "density_g_per_cm3": 6.3, "volume_Å3_per_atom": 11.15, "magnetic_order": "ferrimagnetic", "kind_of_order_is_decided_in_this_method": true, "net_moment_μB_per_formula_unit": 2.0, "formation_energy_with_spin_orbit_eV_per_atom": -2.234, "band_gap_with_spin_orbit_eV": 0.0, "states_at_fermi_level_with_spin_orbit_per_eV_per_atom": 0.11, "dimensions_of_bonding": 3, "is_polar": false, "nearest_neighbours_Å": {"Mn–O": 1.93, "Ir–O": 1.96, "Ca–O": 2.26}, "neighbours": {"Ca": "7 O (5 at 2.26 to 2.39 and 2 at 2.75 Å) [4 more O at 3.03 to 3.06 Å]", "Mn": "6 O (2 at 1.93 and 4 at 1.96 Å) [MnO₆ octahedron, angles 86 to 94°]", "Ir": "6 O (4 at 1.96 and 2 at 2.03 Å) [IrO₆ octahedron]", "O1": "1 Mn at 1.93 Å, 1 Ir at 2.03 Å and 3 Ca (1 at 2.26 and 2 at 2.75 Å)", "O2": "1 Mn at 1.96 Å, 1 Ir at 1.96 Å (Mn–O–Ir 155°) and 2 Ca at 2.38 and 2.39 Å"}, "shortest_distances_of_other_pairs_Å": {"Ca–Ir": 3.26, "Ca–Mn": 3.28, "Ca–Ca": 3.73, "Mn–Ir": 3.81}, "lowest_mixture_of_other_formulas": [{"formula": "Ca5Ir3O12", "space_group": "P-62m", "share_of_atoms": 0.4, "formation_energy_eV_per_atom": -2.248, "structure_is_from": "OQMD"}, {"formula": "Ca2Mn3O8", "space_group": "C2/m", "share_of_atoms": 0.26, "formation_energy_eV_per_atom": -2.432, "structure_is_from": "the Materials Project"}, {"formula": "CaIrO3", "space_group": "Cmcm", "share_of_atoms": 0.2, "formation_energy_eV_per_atom": -1.989, "structure_is_from": "the Materials Project"}, {"formula": "CaMn2O4", "space_group": "Pbcm", "share_of_atoms": 0.14, "formation_energy_eV_per_atom": -2.469}], "energy_above_that_mixture_meV_per_atom": 56}, "structure": {"cell": {"a": 9.348, "b": 5.366, "c": 5.451, "beta": 125.35}, "sites": [["Ca", "4i", 0.2499, 0, 0.7374], ["Mn", "2a", 0, 0, 0], ["Ir", "2d", 0, 0.5, 0.5], ["O", "4i", 0.2436, 0, 0.1466], ["O", "8j", 0.0555, 0.2479, 0.3063]], "relaxed_in": "r²SCAN+U (U = 1.7 eV on Mn)", "before_relaxation": {"source": "a calculated one from the Alexandria database", "space_group": "P-1", "cell": {"a": 5.409, "b": 5.459, "c": 5.53, "alpha": 118.72, "beta": 118.87, "gamma": 90.27}, "sites": [["Ca", "2i", 0.2412, 0.7305, 0.4749], ["Mn", "1a", 0, 0, 0], ["Ir", "1e", 0.5, 0.5, 0], ["O", "2i", 0.1876, 0.688, 0.9973], ["O", "2i", 0.2529, 0.1471, 0.8954], ["O", "2i", 0.3135, 0.321, 0.5224]]}}, "notes_on_the_results": {"notes": ["The values with spin–orbit coupling rest on a further run, with no atom moved and the spins started along c. All the others leave it out. In our tests on six compounds, our DFT code and VASP differed by 0.01 eV per atom on average in the coupling's effect on the formation energy. The states vary steeply with energy near the Fermi level, so their average can be far from the density at that level itself.", "The states at the Fermi level are averaged over about 0.1 eV. Its bands overlap so little that this average may be what gives it most of them, so they and the Sommerfeld coefficient are only rough.", "The crystal's relaxation began in space group P-1 with 10 atoms in the primitive cell, and ended within 0.03 Å of the higher symmetry of space group C2/m.", "Through its 7 O, Ca shares edges with 4 Ca, 3 Mn and 3 Ir, and corners with 2 Ca, 1 Mn and 1 Ir. Through its 6 O, Mn shares edges with 6 Ca, and corners with 2 Ca and 6 Ir. Through its 6 O, Ir shares edges with 6 Ca, and corners with 2 Ca and 6 Mn.", "Another structure of this formula, one from the Materials Project in space group P2_1/c, lies 27 meV per atom below the crystal. That structure has a formation energy of −2.246 eV per atom and 11.1 Å³ per atom, and is listed with 20 atoms in its primitive cell. On its own mesh of k-points, that structure's gap is zero in r²SCAN+U (a full calculation may find another magnetic order, and a gap that differs by about 1 eV).", "Occupations of the d shells' natural orbitals, out of 1 for each spin, with U = 1.7 eV on Mn: Mn, majority 0.99 × 3, 0.68, 0.56 and minority 0.25, 0.22, 0.12, 0.11 × 2.", "The electrons with a U may settle in several states, and this is the lowest that a search found in this cell.", "It has no gap, as the valence and conduction bands overlap, by at least 0.03 eV.", "With spin–orbit coupling it has no gap, as the valence and conduction bands, of both spins together, touch. Without it there is none, as they overlap by at least 0.03 eV.", "The crystal comes out as a metal with its U, which suits insulators: a U favours moments, and an order of charges or orbitals that would open a gap can be missed.", "That build's U acts on slightly different orbitals, and its runs started from the ground state's moments, but not from its filling of the orbitals. Of the runs with and without the coupling, our DFT code warned, as it usually does for a metal with a U, that a state with another order of spins, orbitals or charges may be lower and have a gap.", "With spin–orbit coupling, Ir's spin density can point many ways within each atom, and r²SCAN has no unique form for that. The run with it takes the locally collinear form, which follows the spin's direction at each point. The gap and Ir's spin can depend strongly on that choice, and on the code. The projected form, which is our DFT code's default and takes only the spin along one axis, tends to give narrower gaps, and the multicollinear form wider ones. None is known to be the most accurate. We haven't tested this form's energies or densities of states against another code."]}, "run_times": {"relaxation_and_ground_state": ["The learned potential PET-OMat, first guess at the structure, which DFT may not use (10 atoms): 13 s on 4 vCPUs (Intel Xeon).", "Our DFT code, r²SCAN+U single point, 4 runs (10 atoms, spin-polarised): from 13 s (48 k-points, light settings) to 28 s (80 k-points) on 4 vCPUs (Intel Xeon), summing to 87 s.", "Our DFT code, r²SCAN+U single point, 27 runs (spin-polarised): from 7 s (10 atoms, 192 k-points, light settings) to 30 s (20 atoms, 96 k-points, light settings) on 16 vCPUs, summing to 5.5 min.", "Our DFT code, r²SCAN+U search for the lowest filling of the orbitals, 2 runs (10 atoms, 3×3×3 k-mesh, spin-polarised, light settings): 15 to 90 s each on 4 vCPUs (Intel Xeon).", "Our DFT code, r²SCAN+U relaxation, 6 runs (spin-polarised): from 15 s (10 atoms, 7×7×7 k-mesh, 2 steps) to 74 s (10 atoms, 7×7×7 k-mesh, 5 steps) on 16 vCPUs, summing to 4.1 min.", "Our DFT code, r²SCAN+U single point with band energies, 5 runs (10 atoms, 9×9×9 k-mesh, spin-polarised): from 23 s (bands at 60 k-points) to 50 s (bands at 30 k-points) on 16 vCPUs, summing to 2.5 min.", "Our DFT code, r²SCAN+U single point with band energies (10 atoms, 6×6×6 k-mesh, bands at 23 k-points, with the density of states on a finer mesh, spin-polarised): 3.6 min on 4 vCPUs (Intel Xeon).", "Our DFT code, r²SCAN+U+SOC single point with band energies (10 atoms, 6×6×6 k-mesh, bands at 23 k-points, with a search for the band edges over many further k-points, with the density of states on a finer mesh): 62 min on 4 vCPUs (Intel Xeon).", "Together these used 7.9 vCPU-hours."]}}